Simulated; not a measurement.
{"formula": "Ca2Sn3O8", "space_group": "P6_3mc", "property": "infrared spectrum", "method": {"name": "r²SCAN, from the harmonic vibrations at Γ and the Born charges", "program": "dft", "known_error": "In our tests of r²SCAN on 200 measured infrared and Raman lines of 41 crystals, half of the frequencies were within 1.6% and nine in ten within 7%, soft ones worst, but no intensity was compared with a measurement."}, "notes": ["By symmetry, the optical modes are 13E2, seen in Raman spectra alone; 9A1 + 12E1, seen in both Raman and infrared spectra; and 3A2 + 10B1 + 3B2, seen in neither.", "Only a few kinds of bond are examined in naming a mode's motion, so it may also stretch others.", "The lines are at their harmonic, transverse frequencies. Stability away from Γ wasn't calculated. Intensities are areas, averaged over directions and for a mole of the formula as it's written. A relative one has the largest as 100, and is null where symmetry forbids the line. Brackets give the direction of the field that is absorbed. Only the main shares of the kinetic energy are given.", "The values leave out spin–orbit coupling.", "The remaining notes are on the crystal's structure and ground state.", "The gap in r²SCAN is typically 20 to 30% too narrow, by our tests."], "caution": "Some of these results are doubtful; see the notes after them.", "values": {"infrared_active_lines": 21, "strongest_line_cm-1": 404, "its_intensity_km_per_mol": 2285, "total_intensity_km_per_mol": 8042, "highest_polar_longitudinal_frequency_cm-1": 662, "lines": [{"frequency_cm-1": 59, "symmetry": "E2", "relative_intensity": null, "raman_active": true, "kinetic_energy": "Sn 74%, O 21%"}, {"frequency_cm-1": 97, "symmetry": "B1", "relative_intensity": null, "raman_active": false, "kinetic_energy": "Sn 73%, O 22%"}, {"frequency_cm-1": 117, "symmetry": "A2", "relative_intensity": null, "raman_active": false, "kinetic_energy": "Sn 90%"}, {"frequency_cm-1": 118, "symmetry": "B2", "relative_intensity": null, "raman_active": false, "kinetic_energy": "Sn 90%"}, {"frequency_cm-1": 125, "symmetry": "E2", "relative_intensity": null, "raman_active": true, "kinetic_energy": "Sn 81%"}, {"frequency_cm-1": 126, "symmetry": "E1 (⊥ c)", "relative_intensity": 0, "raman_active": true, "kinetic_energy": "Sn 86%"}, {"frequency_cm-1": 153, "symmetry": "E2", "relative_intensity": null, "raman_active": true, "kinetic_energy": "Ca 48%, O 47%"}, {"frequency_cm-1": 162, "symmetry": "A1 (∥ c)", "relative_intensity": 8, "raman_active": true, "kinetic_energy": "Ca 73%, O 21%"}, {"frequency_cm-1": 164, "symmetry": "E1 (⊥ c)", "relative_intensity": 0, "raman_active": true, "kinetic_energy": "Ca 44%, Sn 43%"}, {"frequency_cm-1": 181, "symmetry": "E2", "relative_intensity": null, "raman_active": true, "kinetic_energy": "Sn 56%, Ca 37%"}, {"frequency_cm-1": 191, "symmetry": "B1", "relative_intensity": null, "raman_active": false, "kinetic_energy": "Ca 90%"}, {"frequency_cm-1": 197, "symmetry": "E1 (⊥ c)", "relative_intensity": 3, "raman_active": true, "kinetic_energy": "O 60%, Ca 28%"}, {"frequency_cm-1": 237, "symmetry": "E2", "relative_intensity": null, "raman_active": true, "kinetic_energy": "O 61%, Ca 28%"}, {"frequency_cm-1": 253, "symmetry": "E1 (⊥ c)", "relative_intensity": 16, "raman_active": true, "kinetic_energy": "Ca 52%, O 25%, Sn 23%"}, {"frequency_cm-1": 255, "symmetry": "A1 (∥ c)", "relative_intensity": 15, "raman_active": true, "kinetic_energy": "Ca 82%"}, {"frequency_cm-1": 269, "symmetry": "B1", "relative_intensity": null, "raman_active": false, "kinetic_energy": "Ca 63%, Sn 19%, O 18%"}, {"frequency_cm-1": 279, "symmetry": "E1 (⊥ c)", "relative_intensity": 0, "raman_active": true, "kinetic_energy": "Sn 34%, O 33%, Ca 33%"}, {"frequency_cm-1": 286, "symmetry": "B1", "relative_intensity": null, "raman_active": false, "kinetic_energy": "O 48%, Sn 28%, Ca 24%"}, {"frequency_cm-1": 295, "symmetry": "E2", "relative_intensity": null, "raman_active": true, "kinetic_energy": "Ca 41%, Sn 32%, O 27%"}, {"frequency_cm-1": 299, "symmetry": "A1 (∥ c)", "relative_intensity": 1, "raman_active": true, "kinetic_energy": "Sn 46%, O 39%, Ca 15%"}, {"frequency_cm-1": 330, "symmetry": "E1 (⊥ c)", "relative_intensity": 0, "raman_active": true, "kinetic_energy": "O 91%", "motion": "stretches Sn–O"}, {"frequency_cm-1": 344, "symmetry": "E2", "relative_intensity": null, "raman_active": true, "kinetic_energy": "O 87%", "motion": "stretches Sn–O"}, {"frequency_cm-1": 350, "symmetry": "B1", "relative_intensity": null, "raman_active": false, "kinetic_energy": "Sn 51%, O 44%"}, {"frequency_cm-1": 354, "symmetry": "B2", "relative_intensity": null, "raman_active": false, "kinetic_energy": "O 100%", "motion": "stretches Sn–O"}, {"frequency_cm-1": 357, "symmetry": "A1 (∥ c)", "relative_intensity": 0, "raman_active": true, "kinetic_energy": "Sn 48%, O 42%"}, {"frequency_cm-1": 361, "symmetry": "A2", "relative_intensity": null, "raman_active": false, "kinetic_energy": "O 100%", "motion": "stretches Sn–O"}, {"frequency_cm-1": 373, "symmetry": "E2", "relative_intensity": null, "raman_active": true, "kinetic_energy": "O 84%"}, {"frequency_cm-1": 374, "symmetry": "E1 (⊥ c)", "relative_intensity": 93, "raman_active": true, "kinetic_energy": "O 82%"}, {"frequency_cm-1": 404, "symmetry": "E1 (⊥ c)", "relative_intensity": 100, "raman_active": true, "kinetic_energy": "O 85%", "motion": "stretches Sn–O"}, {"frequency_cm-1": 408, "symmetry": "E2", "relative_intensity": null, "raman_active": true, "kinetic_energy": "O 81%, Sn 17%", "motion": "stretches Sn–O"}, {"frequency_cm-1": 430, "symmetry": "A1 (∥ c)", "relative_intensity": 16, "raman_active": true, "kinetic_energy": "O 90%"}, {"frequency_cm-1": 435, "symmetry": "B1", "relative_intensity": null, "raman_active": false, "kinetic_energy": "O 92%", "motion": "stretches Sn–O"}, {"frequency_cm-1": 469, "symmetry": "A1 (∥ c)", "relative_intensity": 15, "raman_active": true, "kinetic_energy": "O 89%"}, {"frequency_cm-1": 483, "symmetry": "E2", "relative_intensity": null, "raman_active": true, "kinetic_energy": "O 94%", "motion": "stretches Sn–O"}, {"frequency_cm-1": 487, "symmetry": "A1 (∥ c)", "relative_intensity": 14, "raman_active": true, "kinetic_energy": "O 90%", "motion": "stretches Sn–O"}, {"frequency_cm-1": 491, "symmetry": "A2", "relative_intensity": null, "raman_active": false, "kinetic_energy": "O 90%", "motion": "stretches Sn–O"}, {"frequency_cm-1": 494, "symmetry": "B2", "relative_intensity": null, "raman_active": false, "kinetic_energy": "O 90%", "motion": "stretches Sn–O"}, {"frequency_cm-1": 494, "symmetry": "E1 (⊥ c)", "relative_intensity": 9, "raman_active": true, "kinetic_energy": "O 94%", "motion": "stretches Sn–O"}, {"frequency_cm-1": 514, "symmetry": "B1", "relative_intensity": null, "raman_active": false, "kinetic_energy": "O 94%"}, {"frequency_cm-1": 521, "symmetry": "E1 (⊥ c)", "relative_intensity": 11, "raman_active": true, "kinetic_energy": "O 93%", "motion": "stretches Sn–O"}, {"frequency_cm-1": 527, "symmetry": "E2", "relative_intensity": null, "raman_active": true, "kinetic_energy": "O 93%", "motion": "stretches Sn–O"}, {"frequency_cm-1": 531, "symmetry": "B1", "relative_intensity": null, "raman_active": false, "kinetic_energy": "O 91%", "motion": "stretches Sn–O"}, {"frequency_cm-1": 549, "symmetry": "E2", "relative_intensity": null, "raman_active": true, "kinetic_energy": "O 92%", "motion": "stretches Sn–O"}, {"frequency_cm-1": 550, "symmetry": "E1 (⊥ c)", "relative_intensity": 36, "raman_active": true, "kinetic_energy": "O 92%", "motion": "stretches Sn–O"}, {"frequency_cm-1": 593, "symmetry": "E2", "relative_intensity": null, "raman_active": true, "kinetic_energy": "O 99%", "motion": "stretches Sn–O"}, {"frequency_cm-1": 594, "symmetry": "E1 (⊥ c)", "relative_intensity": 0, "raman_active": true, "kinetic_energy": "O 99%", "motion": "stretches Sn–O"}, {"frequency_cm-1": 613, "symmetry": "A1 (∥ c)", "relative_intensity": 13, "raman_active": true, "kinetic_energy": "O 98%", "motion": "stretches Sn–O"}, {"frequency_cm-1": 632, "symmetry": "A1 (∥ c)", "relative_intensity": 0, "raman_active": true, "kinetic_energy": "O 100%"}, {"frequency_cm-1": 642, "symmetry": "B1", "relative_intensity": null, "raman_active": false, "kinetic_energy": "O 96%"}, {"frequency_cm-1": 652, "symmetry": "B1", "relative_intensity": null, "raman_active": false, "kinetic_energy": "O 90%", "motion": "stretches Sn–O"}]}, "structure": {"cell": {"a": 6.391, "c": 10.432}, "sites": [["Ca", "2b", "1/3", "2/3", 0], ["Ca", "2b", "1/3", "2/3", 0.3845], ["Sn", "6c", 0.1643, 0.8357, 0.6693], ["O", "2a", 0, 0, 0.065], ["O", "2b", "1/3", "2/3", 0.7772], ["O", "6c", 0.161, 0.839, 0.2626], ["O", "6c", 0.4765, 0.5235, 0.5597]], "relaxed_in": "r²SCAN", "starting_structure": "a calculated one from the Alexandria database"}, "ground_state": {"method": "r²SCAN", "program": "dft", "energy_above_hull_meV_per_atom": 81, "magnetic_order": "none"}, "notes_on_the_results": {"notes": ["The second strongest line, at 374 cm⁻¹, is 93% as strong as the strongest, so a small error could make them change places.", "The Born charges, as means over directions and each element's atoms, are 2.44 for Ca, 3.70 for Sn and −2.00 for O. A line's dipole needn't follow from the mean Born charges, since their principal values run from 2.43 to 4.84 for Sn and from −2.36 to −1.21 for O.", "The remaining notes are on the crystal's structure and ground state.", "Another structure of this formula, one from the Materials Project in space group C2/m, lies 65 meV per atom below the crystal."]}, "run_times": {"this_property": ["r²SCAN DFPT Γ-point phonons, permittivity and Born charges with their ground state (26 atoms, 75 k-points, further k-points of its own for the field's response): 87 s on 16 vCPUs (AMD EPYC)."]}}